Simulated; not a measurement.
{"formula": "CrMnRhGe", "space_group": "F-43m", "property": "plasma frequency and Fermi velocity", "method": {"name": "r²SCAN", "program": "The DFT code and BoltzTraP2 26.3.1", "known_error": "In our tests on 28 metals, its plasma frequencies missed the measured ones by 13% in the median and were mostly too high, most of all in the magnets Fe and FeSn, at 1.7 and 2.6 times the measured."}, "notes": ["BoltzTraP2 interpolated the bands from 145 irreducible k-points. The sums over the Fermi surface are at 300 K, without spin–orbit coupling. The plasma frequency is Drude's, unscreened. All electrons are taken to have one mean free path λ, which isn't calculated. Correlations that make electrons heavier are left out.", "These are the figures of the magnetic order that is given, and can change much with that order.", "The remaining notes are on the crystal's structure and ground state.", "r²SCAN puts the magnetic metals Cr, Fe and Co too low in energy beside many of their compounds, so one that has been made can seem unstable, most of all where that element is among its competing phases.", "r²SCAN can give a metal moments that are too large, or that the real one lacks, and can choose the wrong order."], "structure": {"cell": {"a": 6.029}, "sites": [["Cr", "4a", 0, 0, 0], ["Mn", "4c", 0.25, 0.25, 0.25], ["Rh", "4b", 0.5, 0.5, 0.5], ["Ge", "4d", 0.75, 0.75, 0.75]], "relaxed_in": "r²SCAN", "starting_structure": "a calculated one from the Alexandria database"}, "values": {"plasma_frequency_eV": 3.29, "rms_fermi_velocity_1e5_m_per_s": 3.67, "resistivity_times_mean_free_path_1e-16_ohm_m2": 18.6, "spin_polarisation_of_current_percent": 24}, "ground_state": {"method": "r²SCAN", "program": "dft", "energy_above_hull_meV_per_atom": 50, "magnetic_order": "ferrimagnetic"}, "notes_on_the_results": {"notes": ["The mean plasma frequency is 2.60 eV for the majority spin and 2.03 eV for the minority spin, which add in squares. In these sums the two spins have 0.11 and 0.31 states per eV and atom, with root-mean-square velocities of 5.68 and 2.63 × 10⁵ m/s. With one relaxation time, the current's spin polarisation is 24%, in favour of the majority spin."]}, "run_times": {"this_property": ["r²SCAN single point with band energies, 3 runs (4 atoms, 16×16×16 k-mesh, spin-polarised): from 18 s (bands at 56 k-points) to 33 s (bands at 320 k-points) on 4 vCPUs (AMD EPYC), summing to 75 s.", "BoltzTraP2, band interpolation and Boltzmann transport, 2 runs (4 atoms, 9 bands): 7 s (56 irreducible k-points) and 9 s (145 irreducible k-points) on 4 vCPUs (Intel Xeon).", "Together these used 6.1 vCPU-minutes."]}}